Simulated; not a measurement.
{"formula": "NaInTeS", "space_group": "Cc", "property": "band gap", "method": {"name": "HSE06, without phonons or spin–orbit coupling, but for the values that name the coupling", "program": "dft", "known_error": "In our tests on 150 semiconductors to which it gave 1 to 4 eV, HSE06 missed the measured gap by 0.3 eV on average, and was up to about 1 eV too narrow in ionic ones."}, "notes": ["The change that spin–orbit coupling makes to the gap is from HSE06 made self-consistent with it.", "In our tests on 16 gaps under 4 eV, HSE06 with the coupling was 0.2 eV narrower than measured on average, and it can be 1 eV narrower in an ionic crystal."], "caution": "The crystal's structure or ground state is in some doubt; see the notes after the results.", "structure": {"cell": {"a": 9.475, "b": 10.369, "c": 6.543, "beta": 131.59}, "sites": [["Na", "4a", 0, 0.1457, 0], ["In", "4a", 0.0194, 0.389, 0.4458], ["Te", "4a", 0.1368, 0.1413, 0.6653], ["S", "4a", 0.1158, 0.3997, 0.1749]], "relaxed_in": "r²SCAN+rVV10", "starting_structure": "a calculated one from the Open Quantum Materials Database"}, "values": {"band_gap_eV": 2.44, "gap_type": "direct", "valence_top_at": "Γ", "conduction_bottom_at": "Γ", "least_direct_gap_eV": 2.44, "band_gap_with_spin_orbit_eV": 2.34, "least_direct_gap_with_spin_orbit_eV": 2.34}, "ground_state": {"method": "r²SCAN+rVV10", "program": "dft", "energy_above_hull_meV_per_atom": 50, "band_gap_eV": 2.03, "band_gap_with_spin_orbit_eV": 1.96, "magnetic_order": "none"}, "notes_on_the_results": {"notes": ["The remaining notes are on the crystal's structure and ground state.", "The crystal's relaxation moved far from the starting structure."]}, "run_times": {"this_property": ["HSE06 single point with band energies (8 atoms, 48 k-points, bands at 3 k-points): 13 s on 16 vCPUs (AMD EPYC).", "HSE06 single point (8 atoms, 16 k-points): 9 s on 16 vCPUs (Intel Xeon).", "HSE06+SOC single point (8 atoms, 16 k-points): 24 s on 16 vCPUs (AMD EPYC).", "Together these used 12 vCPU-minutes."]}}